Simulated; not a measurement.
{"formula": "Mg30AlTiO32", "space_group": "P4/mmm", "property": "orbital make-up of the electronic states", "method": {"name": "r²SCAN+U (U = 1.4 eV on Ti), with Löwdin's projections of the states", "program": "our DFT code", "known_error": "In our tests on eleven compounds of Cr to Ni, VASP's U, which acts on other orbitals than our DFT code's, gave the d states 1 to 9 points more of the valence edge, in one made the lowest empty state another band's, and moved the d states' centre up by up to 0.4 eV and the anion's p down by up to 0.6 in the five where those were compared, while another choice of orbitals often changes a share by 10 to 60% of itself."}, "notes": ["Our DFT code projects the states on free atoms' orbitals, made orthogonal by Löwdin's method, and our own script averages over energy, so counts and shares are approximate.", "A shell's centre is the mean energy of the middle 80% of its filled states, over all its element's atoms, and its marks are the means around their 10% and 90% points. Its count includes its share of the bonds, so a formally empty shell has one too.", "What a shell has below the lowest energy that is counted, as in the 2s bands of N, O and F, is left out, so its count can be short.", "Energies are from the valence-band top, and states are counted down to −12 eV. A shell may have gaps between its marks, so its centre is a mean and needn't be a level. Weight in a distant band can pull a mark far out, and the centre too.", "The U lowers the filled states of the shell that it acts on and raises the empty ones, so these figures depend on its size.", "The shares of the highest filled and the lowest empty state are means over any states that are degenerate with them. Those within 0.3 eV can differ, since a flatter band nearby can outweigh that state.", "The remaining notes are on the crystal's structure and ground state.", "In our tests on oxides, the gap in r²SCAN with a U missed measured ones by 0.5 eV on average, and was about as often too wide as too narrow.", "r²SCAN+U can choose the wrong magnetic order, or give one to a crystal that really has none."], "caution": "Some of these results are doubtful; see the notes after them.", "structure": {"cell": {"a": 8.427, "c": 8.408}, "sites": [["Mg", "1a", 0, 0, 0], ["Mg", "1b", 0, 0, 0.5], ["Mg", "2e", 0, 0.5, 0.5], ["Mg", "2f", 0, 0.5, 0], ["Mg", "4j", 0.2498, 0.2498, 0], ["Mg", "4k", 0.2507, 0.2507, 0.5], ["Mg", "8s", 0.25, 0, 0.251], ["Mg", "8t", 0.25, 0.5, 0.2527], ["Al", "1c", 0.5, 0.5, 0], ["Ti", "1d", 0.5, 0.5, 0.5], ["O", "2g", 0, 0, 0.2481], ["O", "2h", 0.5, 0.5, 0.2223], ["O", "4i", 0, 0.5, 0.2447], ["O", "4l", 0.2516, 0, 0], ["O", "4m", 0.248, 0, 0.5], ["O", "4n", 0.2622, 0.5, 0], ["O", "4o", 0.2348, 0.5, 0.5], ["O", "8r", 0.2503, 0.2503, 0.2491]], "relaxed_in": "r²SCAN+U (U = 1.4 eV on Ti)", "starting_structure": "a calculated one from the Materials Project"}, "values": {"filled_shells": {"Al 3p": {"electrons_per_atom": 0.7, "centre_eV": -8.92, "lower_mark_eV": -9.5, "upper_mark_eV": -7.2}, "Ti 3d": {"electrons_per_atom": 3.2, "centre_eV": -0.92, "lower_mark_eV": -7.3, "upper_mark_eV": 0.0}, "O 2p": {"electrons_per_atom": 5.5, "centre_eV": -7.09, "lower_mark_eV": -9.1, "upper_mark_eV": -5.8}}, "shares_within_0.3_eV_of_the_valence_band_top_percent": {"Ti 3d": 87, "O 2p": 9, "the rest": 5}, "shares_within_0.3_eV_of_the_conduction_band_bottom_percent": {"O 2p": 3, "the rest": 97}, "shares_of_the_highest_filled_state_percent": {"Ti 3d": 87, "O 2p": 9, "the rest": 4}, "shares_of_the_lowest_empty_state_percent": {"the rest": 99}, "other_spins_edge_below_the_valence_band_top_eV": 5.24, "other_spins_edge_above_the_conduction_band_bottom_eV": 0.11, "top_and_bottom_have_opposite_spins": false}, "ground_state": {"method": "r²SCAN+U", "program": "our DFT code", "energy_above_hull_meV_per_atom": 47, "magnetic_order": "ferromagnetic", "kind_of_order_is_decided_in_this_method": false}, "notes_on_the_results": {"notes": ["The rest of the states lies in shells that aren't named, such as most elements' outer s, or in no orbital, as between the atoms. At the conduction-band bottom it is so large that the named shells are a poor description. Most metals' empty p shells aren't projected on, so their neighbours' counts and shares take in part of that weight.", "The remaining notes are on the crystal's structure and ground state.", "The lowest calculated mixture of competing phases rests on the fitted energy of Ti, with which that metal's compounds are usually off by 0.1 eV for each of its atoms, and seldom by over 0.3. Alloys and other metal-rich compounds of Ti are left out in r²SCAN+U, and one of them might lower the mixture.", "The magnetic order is undecided, since the lowest states are too close to rank with confidence. The spins lie 8.4 Å or more apart and hardly couple, so they would be paramagnetic at all but the lowest temperatures.", "The gap depends on the order: in r²SCAN+U and on the same k-points, another state, with opposed spins and no net moment, has a gap that is 0.06 eV wider.", "The electrons with a U may settle in several states, and this is the lowest that a search found in this cell."]}, "run_times": {"this_property": ["Our DFT code, r²SCAN+U single point with density of states (64 atoms, 4×4×4 k-mesh, 7×7×7 k-mesh for the density of states, spin-polarised): 7.8 min on 16 vCPUs (Intel Xeon)."]}}